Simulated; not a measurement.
{"material": "amorphous SiO₂/largely crystalline HfO₂ with an oxide layer of 75% Mg and 25% Ca", "family": "dipole layers between amorphous silica and largely crystalline hafnia", "design": {"dopant": "Mg", "codopant": "Ca", "share": 25}, "added_cations_1e14_per_cm2": {"Ca": 1.81, "Mg": 5.44}, "method": "Learned potentials made this structure. NEP89 quenched the two films, and PET-MAD relaxed them, and then, with every mass set to 25 u, melted the middle of the stack at 5000 K, held it at 3200 K for 4.5 ps, cooled it to 1400 K in 9 ps and then to 100 K, and relaxed it. r²SCAN at 500 eV (PAW, Γ point, dipole correction) then relaxed it for up to 12 steps, towards 0.12 eV/Å. Atoms tagged 0 stayed where the potentials put them, and those tagged 2 moved as one body. The undoped stacks' and crystalline oxides' values were calculated beforehand in the DFT code, with the same PAW files. A threshold shift is the vacuum step of a blank, which is the same stack with a layer of HfO₂, less this stack's.", "check_against_measurements": "This method missed its check: for six elements, differences between mean shifts were 0.32 V off, where 0.25 was allowed and predicting no change gives 0.44. That supports a large change's direction, and not its size. The other quantities are unchecked. No measured shift was compared for Ca.", "limits": "There is no silicon channel, gate metal or fixed charge, and the layer was put at the interface by hand. The potentials have no explicit long-range electrostatics. PET-MAD's energies favour large dipoles more than r²SCAN's do, so it probably exaggerates differences between layers. The slab's free faces can set its gap. The melt's height is fixed by an assumed volume for each oxide, which the added thickness mostly repeats.", "note": "This is one small glass. Its step scatters from glass to glass by 0.6 to 1.2 V, depending on the layer, so only the mean of many is a prediction. A state's shares are as the DFT code divides it among the atoms, and another division would give other shares.", "zero_of_the_shifts": "The blank only adds HfO₂ to HfO₂, which should shift nothing, yet its vacuum step lies 0.26 ± 0.05 V from that of the stack with no layer, for an unknown cause. So the zero of these shifts is unsure by about that much, and those from the blank were mostly more negative than the measured ones.", "threshold_shift_of_all_cells_V": {"mean": -0.391, "standard_error": 0.074, "cells": 128, "mean_from_the_stack_with_no_layer": -0.126}, "r2SCAN": {"vacuum_step_hafnia_less_silica_eV": -0.695, "slab_gap_eV": 4.219, "highest_filled_state_shares": {"O": 0.95, "Si": 0.01, "Hf": 0.03, "Mg": 0.0, "Ca": 0.0}, "lowest_empty_state_shares": {"O": 0.54, "Si": 0.37, "Hf": 0.03, "Mg": 0.06, "Ca": 0.0}, "threshold_shift_V": -0.693, "largest_force_left_eV_per_angstrom": 0.11, "dopants": {"Ca": {"effective_coordination_number": 5.84, "oxygen_bond_angstrom": 2.371, "share_of_its_oxygens_on_Si": 0.69, "share_of_its_oxygens_on_Hf": 0.62}, "Mg": {"effective_coordination_number": 4.15, "oxygen_bond_angstrom": 2.011, "share_of_its_oxygens_on_Si": 0.67, "share_of_its_oxygens_on_Hf": 0.48}}, "Si_O_Si_bridges": 41, "oxygens_on_one_Si": 15, "O_O_bonds": 0}, "structure_from_the_learned_potentials": {"cell_angstrom": [10.5, 10.5, 28.0], "elements": "O O O Si O O Si Si O O O O O O Si O O Si Si O O O Si O O Si Si Si Si O O O Si Si O O O O O O O O O Si O Si O O O O O O Si Si Si O Si O Si O Si O O Si O Si Si O O O O O O O Hf O O O Hf O O O Hf O O O O Hf Hf Hf O Hf Hf Hf O Hf Hf O Hf O Hf Hf O O O Hf Hf O O O O O Hf O O O Hf O O O Hf Hf O Hf O Hf Hf O O O O O O O O O Hf O O O O O O O O O O Mg O Mg Mg Ca Mg O Mg Ca O O Mg O", "tags": "0010101110110011100001100000111101010111100011001100110001111111000011002121222112111212221121211121112122122111121222122221211111122211222212121111111111111111", "positions_angstrom": [[1.993, 1.491, 8.747], [4.124, 2.274, 7.35], [8.95, 4.637, 13.962], [9.264, 4.665, 5.826], [8.91, 9.206, 10.145], [5.684, 2.677, 5.318], [4.913, 10.304, 9.318], [3.69, 4.149, 11.033], [7.685, 0.924, 9.866], [8.797, 4.752, 7.38], [7.093, 9.181, 12.06], [0.915, 5.696, 9.52], [2.145, 7.383, 7.81], [10.11, 0.345, 8.502], [6.55, 5.377, 10.564], [6.209, 7.305, 14.438], [3.463, 3.601, 9.548], [0.971, 0.713, 7.739], [4.201, 2.12, 5.744], [4.209, 0.537, 5.382], [8.827, 8.846, 5.835], [3.685, 6.068, 14.257], [8.657, 10.4, 9.084], [0.707, 1.694, 6.456], [6.186, 9.282, 5.815], [2.077, 8.446, 6.577], [9.853, 7.606, 6.145], [4.667, 9.713, 6.203], [9.043, 4.507, 12.373], [4.822, 7.766, 12.335], [1.369, 3.018, 13.791], [6.753, 4.829, 9.043], [0.854, 7.152, 8.774], [2.212, 2.35, 14.998], [7.365, 2.613, 7.449], [5.536, 6.652, 16.79], [4.688, 10.034, 7.791], [9.64, 8.727, 12.666], [1.485, 7.035, 12.544], [0.967, 7.887, 10.254], [9.478, 3.705, 16.835], [10.065, 7.369, 7.771], [2.804, 2.816, 5.171], [7.881, 3.848, 8.367], [4.309, 0.992, 10.06], [8.214, 2.061, 11.008], [1.689, 9.894, 7.182], [1.978, 3.761, 7.448], [3.872, 2.922, 12.073], [6.678, 6.986, 10.576], [3.549, 8.567, 5.902], [7.71, 10.076, 7.838], [4.659, 7.361, 13.898], [1.085, 6.194, 11.136], [2.926, 2.761, 8.317], [8.186, 3.61, 5.152], [1.425, 3.113, 6.063], [5.332, 9.02, 10.091], [6.755, 6.396, 15.72], [9.404, 2.961, 11.946], [6.014, 8.224, 11.342], [10.232, 5.497, 11.852], [7.642, 4.916, 11.654], [8.656, 9.564, 11.74], [9.304, 6.249, 5.409], [7.235, 2.443, 5.827], [7.643, 9.903, 6.228], [7.726, 0.898, 5.536], [8.547, 3.161, 9.69], [2.369, 5.004, 11.501], [0.268, 4.088, 5.492], [0.856, 7.983, 5.594], [8.324, 4.828, 22.795], [4.244, 5.243, 19.188], [1.78, 3.075, 22.419], [2.234, 8.684, 17.398], [8.322, 1.329, 22.791], [0.308, 10.076, 21.034], [9.694, 8.325, 21.32], [9.631, 4.857, 19.24], [6.528, 4.867, 15.283], [0.306, 3.077, 21.032], [2.275, 7.356, 15.646], [9.664, 8.373, 19.24], [7.258, 8.034, 18.644], [3.031, 10.083, 20.836], [4.37, 2.913, 17.43], [1.78, 10.076, 22.421], [1.78, 6.575, 22.415], [7.031, 6.576, 22.423], [9.533, 10.135, 17.064], [2.83, 2.586, 18.549], [4.446, 8.328, 21.318], [3.579, 9.96, 18.445], [3.074, 8.328, 22.787], [8.358, 9.995, 18.677], [8.461, 3.278, 18.675], [8.262, 6.744, 16.268], [7.027, 3.075, 22.42], [1.824, 0.753, 15.189], [0.648, 4.692, 16.855], [8.879, 6.672, 18.448], [0.632, 1.327, 22.847], [1.034, 5.739, 15.122], [3.075, 4.825, 22.786], [9.694, 1.326, 21.32], [0.885, 10.066, 16.63], [5.883, 8.33, 22.848], [5.556, 3.075, 21.03], [4.309, 0.015, 16.669], [9.197, 1.413, 19.168], [7.256, 5.293, 18.631], [5.444, 2.114, 13.268], [3.033, 6.578, 20.832], [6.699, 0.241, 17.983], [5.559, 6.578, 21.033], [4.442, 1.325, 21.32], [0.633, 4.829, 22.845], [9.004, 0.675, 11.909], [8.282, 10.076, 20.836], [7.03, 10.076, 22.42], [9.692, 4.826, 21.32], [8.325, 8.326, 22.793], [5.763, 1.536, 16.853], [0.634, 8.323, 22.846], [2.384, 6.222, 18.863], [5.803, 6.631, 18.743], [3.829, 2.45, 14.779], [0.752, 8.571, 15.261], [2.929, 6.024, 16.992], [1.722, 4.347, 18.691], [8.281, 6.576, 20.837], [0.309, 6.576, 21.026], [5.882, 4.826, 22.844], [7.112, 2.904, 17.346], [1.929, 0.767, 18.116], [4.445, 4.826, 21.316], [5.88, 1.326, 22.846], [3.028, 3.072, 20.832], [3.073, 1.328, 22.795], [4.24, 1.219, 19.247], [8.278, 3.08, 20.836], [4.289, 8.163, 19.17], [5.561, 10.077, 21.027], [0.455, 6.496, 17.766], [4.558, 0.42, 13.079], [1.536, 0.274, 12.068], [3.705, 10.431, 14.777], [5.046, 5.028, 11.074], [1.925, 5.108, 13.452], [0.262, 1.626, 12.604], [4.435, 4.607, 16.025], [3.238, 0.99, 11.671], [6.846, 2.292, 11.884], [1.008, 8.91, 12.001], [9.742, 7.018, 14.198], [6.512, 1.956, 14.976], [3.722, 8.479, 14.669], [7.945, 3.58, 15.47], [1.917, 3.106, 16.44]]}, "structure_after_r2SCAN": {"cell_angstrom": [10.5, 10.5, 28.0], "elements": "O O O Si O O Si Si O O O O O O Si O O Si Si O O O Si O O Si Si Si Si O O O Si Si O O O O O O O O O Si O Si O O O O O O Si Si Si O Si O Si O Si O O Si O Si Si O O O O O O O Hf O O O Hf O O O Hf O O O O Hf Hf Hf O Hf Hf Hf O Hf Hf O Hf O Hf Hf O O O Hf Hf O O O O O Hf O O O Hf O O O Hf Hf O Hf O Hf Hf O O O O O O O O O Hf O O O O O O O O O O Mg O Mg Mg Ca Mg O Mg Ca O O Mg O", "tags": "0010101110110011100001100000111101010111100011001100110001111111000011002121222112111212221121211121112122122111121222122221211111122211222212121111111111111111", "positions_angstrom": [[1.993, 1.491, 8.747], [4.124, 2.274, 7.35], [9.046, 4.743, 13.911], [9.264, 4.665, 5.826], [8.931, 9.249, 10.135], [5.684, 2.677, 5.318], [5.034, 10.42, 9.27], [3.761, 4.274, 10.955], [7.71, 0.985, 9.856], [8.797, 4.752, 7.38], [7.211, 9.271, 12.084], [0.896, 5.722, 9.532], [2.145, 7.383, 7.81], [10.11, 0.345, 8.502], [6.634, 5.475, 10.531], [6.344, 7.465, 14.27], [3.483, 3.668, 9.499], [0.971, 0.713, 7.739], [4.201, 2.12, 5.744], [4.209, 0.537, 5.382], [8.827, 8.846, 5.835], [3.826, 6.217, 14.136], [8.654, 10.436, 9.077], [0.707, 1.694, 6.456], [6.186, 9.282, 5.815], [2.077, 8.446, 6.577], [9.853, 7.606, 6.145], [4.667, 9.713, 6.203], [9.139, 4.606, 12.329], [4.892, 7.924, 12.216], [1.476, 3.198, 13.692], [6.79, 4.864, 9.03], [0.854, 7.152, 8.774], [2.359, 2.581, 14.897], [7.365, 2.613, 7.449], [5.723, 6.889, 16.649], [4.688, 10.034, 7.791], [9.78, 8.865, 12.625], [1.587, 7.16, 12.527], [1.029, 7.925, 10.233], [9.607, 3.885, 16.706], [10.065, 7.369, 7.771], [2.804, 2.816, 5.171], [7.881, 3.848, 8.367], [4.394, 1.109, 9.979], [8.302, 2.137, 10.978], [1.689, 9.894, 7.182], [1.978, 3.761, 7.448], [3.959, 3.059, 11.992], [6.795, 7.083, 10.54], [3.549, 8.567, 5.902], [7.71, 10.076, 7.838], [4.779, 7.51, 13.782], [1.158, 6.312, 11.12], [2.926, 2.761, 8.317], [8.186, 3.61, 5.152], [1.425, 3.113, 6.063], [5.555, 9.18, 10.044], [6.91, 6.589, 15.566], [9.513, 3.071, 11.886], [6.155, 8.342, 11.296], [10.316, 5.638, 11.869], [7.743, 5.009, 11.596], [8.757, 9.665, 11.723], [9.304, 6.249, 5.409], [7.235, 2.443, 5.827], [7.643, 9.903, 6.228], [7.726, 0.898, 5.536], [8.622, 3.19, 9.65], [2.472, 5.163, 11.428], [0.268, 4.088, 5.492], [0.856, 7.983, 5.594], [8.505, 5.094, 22.632], [4.436, 5.508, 19.034], [1.961, 3.341, 22.256], [2.382, 8.912, 17.256], [8.503, 1.594, 22.627], [0.49, 10.342, 20.87], [9.876, 8.591, 21.157], [9.83, 5.107, 19.052], [6.66, 5.057, 15.158], [0.488, 3.343, 20.868], [2.378, 7.55, 15.517], [9.861, 8.641, 19.07], [7.451, 8.292, 18.471], [3.212, 10.349, 20.672], [4.474, 3.144, 17.299], [1.962, 10.342, 22.258], [1.962, 6.84, 22.252], [7.212, 6.841, 22.26], [9.679, 10.426, 16.875], [2.96, 2.818, 18.42], [4.628, 8.594, 21.154], [3.72, 10.196, 18.303], [3.256, 8.594, 22.624], [8.546, 10.262, 18.519], [8.604, 3.539, 18.53], [8.423, 6.936, 16.104], [7.208, 3.341, 22.256], [2.026, 0.971, 15.075], [0.767, 4.89, 16.791], [9.063, 6.936, 18.29], [0.813, 1.593, 22.684], [1.163, 5.903, 15.045], [3.256, 5.091, 22.622], [9.876, 1.592, 21.156], [1.036, 10.288, 16.483], [6.065, 8.595, 22.684], [5.738, 3.341, 20.866], [4.474, 0.231, 16.538], [9.367, 1.672, 19.017], [7.441, 5.55, 18.507], [5.539, 2.321, 13.232], [3.214, 6.843, 20.668], [6.854, 0.458, 17.889], [5.74, 6.843, 20.87], [4.623, 1.591, 21.156], [0.815, 5.094, 22.682], [9.117, 0.781, 11.838], [8.464, 10.342, 20.673], [7.211, 10.342, 22.256], [9.874, 5.092, 21.157], [8.506, 8.592, 22.63], [5.894, 1.761, 16.798], [0.815, 8.589, 22.683], [2.576, 6.501, 18.705], [5.996, 6.896, 18.595], [3.958, 2.805, 14.668], [0.889, 8.798, 15.113], [3.124, 6.282, 16.856], [1.914, 4.615, 18.561], [8.462, 6.842, 20.674], [0.49, 6.841, 20.862], [6.064, 5.092, 22.681], [7.202, 3.17, 17.265], [2.075, 0.988, 17.972], [4.627, 5.092, 21.152], [6.062, 1.591, 22.683], [3.209, 3.337, 20.669], [3.254, 1.593, 22.632], [4.411, 1.46, 19.08], [8.46, 3.345, 20.672], [4.442, 8.4, 19.01], [5.742, 10.343, 20.864], [0.635, 6.756, 17.598], [4.687, 0.626, 13.039], [1.67, 0.401, 12.038], [3.85, 10.56, 14.69], [5.116, 5.155, 11.002], [2.077, 5.252, 13.395], [0.41, 1.781, 12.527], [4.592, 4.844, 15.941], [3.364, 1.133, 11.619], [6.954, 2.424, 11.856], [1.145, 9.036, 11.981], [9.879, 7.136, 14.094], [6.63, 2.119, 14.918], [3.864, 8.633, 14.565], [8.049, 3.743, 15.378], [2.02, 3.31, 16.341]]}, "run_times": ["melt and quench of 2 cells with the learned potential PET-MAD, 64 runs (160 atoms): 2,763 to 6,867 s each on 4 vCPUs (AMD EPYC).", "r²SCAN relaxation, 128 runs (160 atoms): 96 to 1,149 s each on 16 vCPUs (AMD EPYC, Intel Xeon).", "HSE06 single point, 4 runs (160 atoms): 396 to 776 s each on 16 vCPUs (AMD EPYC, Intel Xeon)."]}